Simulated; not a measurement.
{"formula": "SrCa7Mn6Ti2O23", "space_group": "P1", "property": "plasma frequency and Fermi velocity", "method": {"name": "r²SCAN+U (U = 1.7 eV on Mn and 1.4 eV on Ti)", "program": "The DFT code and BoltzTraP2 26.3.1", "known_error": "In our tests on 28 metals, its plasma frequencies missed the measured ones by 13% in the median and were mostly too high, most of all in the magnets Fe and FeSn, at 1.7 and 2.6 times the measured."}, "notes": ["BoltzTraP2 interpolated the bands from 246 irreducible k-points. The sums over the Fermi surface are at 300 K, without spin–orbit coupling. The plasma frequency is Drude's, unscreened. All electrons are taken to have one mean free path λ, which isn't calculated. Correlations that make electrons heavier are left out.", "These figures depend on the U, and this method can leave a real Mott insulator metallic.", "These are the figures of the magnetic order that is given, and can change much with that order.", "The remaining notes are on the crystal's structure and ground state.", "r²SCAN+U can choose the wrong magnetic order, or give one to a crystal that really has none."], "caution": "The crystal's structure or ground state is in some doubt; see the notes after the results.", "values": {"plasma_frequency_eV": 1.64, "rms_fermi_velocity_1e5_m_per_s": 3.95, "resistivity_times_mean_free_path_1e-16_ohm_m2": 78.4, "lowest_plasma_frequency_eV": 1.35, "highest_plasma_frequency_eV": 1.97, "resistivity_times_mean_free_path_along_best_axis_1e-16_ohm_m2": 54.9, "resistivity_times_mean_free_path_along_worst_axis_1e-16_ohm_m2": 104, "spin_polarisation_of_current_percent": 100}, "structure": {"cell": {"a": 7.531, "b": 7.554, "c": 7.613, "alpha": 89.93, "beta": 89.92, "gamma": 89.48}, "sites": [["Sr", "1a", 0.0026, 0.0011, 0.0015], ["Ca", "1a", 0.0203, 0.5184, 0.4859], ["Ca", "1a", 0.0238, 0.024, 0.4926], ["Ca", "1a", 0.5033, 0.4879, 0.0075], ["Ca", "1a", 0.5236, 1.0007, 0.002], ["Ca", "1a", 0.5351, 0.0331, 0.4978], ["Ca", "1a", 0.5596, 0.5092, 0.4986], ["Ca", "1a", 0.9913, 0.4773, 0.0048], ["Mn", "1a", 0.2677, 0.259, 0.2506], ["Mn", "1a", 0.2704, 0.7537, 0.2558], ["Mn", "1a", 0.7648, 0.2575, 0.2508], ["Mn", "1a", 0.7644, 0.7579, 0.2474], ["Mn", "1a", 0.7664, 0.2587, 0.7489], ["Mn", "1a", 0.7689, 0.7565, 0.7504], ["Ti", "1a", 0.2667, 0.2608, 0.7523], ["Ti", "1a", 0.2769, 0.7456, 0.7264], ["O", "1a", 0.0137, 0.2311, 0.7752], ["O", "1a", 0.0162, 0.2304, 0.2272], ["O", "1a", 0.0179, 0.7889, 0.2861], ["O", "1a", 0.0186, 0.7905, 0.7145], ["O", "1a", 0.2303, 0.5086, 0.2028], ["O", "1a", 0.2334, 0.2843, 0.5018], ["O", "1a", 0.2343, 0.5139, 0.8147], ["O", "1a", 0.2996, 1.0001, 0.737], ["O", "1a", 0.298, 0.0052, 0.2864], ["O", "1a", 0.3014, 0.2221, 0.0082], ["O", "1a", 0.3079, 0.6905, 0.5054], ["O", "1a", 0.5136, 0.7316, 0.1924], ["O", "1a", 0.5145, 0.2937, 0.2842], ["O", "1a", 0.5184, 0.2943, 0.7215], ["O", "1a", 0.5193, 0.7234, 0.7994], ["O", "1a", 0.7196, 0.7814, 0.4986], ["O", "1a", 0.73, 0.0079, 0.7772], ["O", "1a", 0.7326, 0.0084, 0.2233], ["O", "1a", 0.7398, 0.2854, 0.9996], ["O", "1a", 0.7884, 0.2259, 0.5002], ["O", "1a", 0.7952, 0.5083, 0.2791], ["O", "1a", 0.8045, 0.5081, 0.7132], ["O", "1a", 0.8145, 0.7301, 0.9986]], "relaxed_in": "r²SCAN+U (U = 1.7 eV on Mn and 1.4 eV on Ti)", "starting_structure": "a calculated one from the Alexandria database"}, "ground_state": {"method": "r²SCAN+U", "program": "dft", "energy_above_hull_meV_per_atom": 41, "magnetic_order": "ferromagnetic", "kind_of_order_is_decided_in_this_method": false}, "notes_on_the_results": {"notes": ["The plasma frequency is 1.97 eV along c, 1.53 along b and 1.35 along a, with a root mean square of 1.64.", "The resistivity times λ is 54.9 × 10⁻¹⁶ Ω m² along c, 95.7 at 3° from b and 104 at 3° from the normal to the bc plane, with a harmonic mean of 78.4.", "The mean plasma frequency is 1.64 eV for the majority spin and 0.00 eV for the minority spin, which add in squares. In these sums the two spins have 0.07 and 0.00 states per eV and atom. With one relaxation time, the current's spin polarisation is 100%, in favour of the majority spin.", "The remaining notes are on the crystal's structure and ground state.", "The magnetic order is undecided, since the lowest states are too close to rank with confidence.", "The ground state's Fermi level lies about 0.7 eV above a gap of about 0.3 eV, with 1 electron between them for every 39 atoms.", "The crystal comes out as a metal with its U, which suits insulators: a U favours moments, and an order of charges or orbitals that would open a gap can be missed."]}, "run_times": {"this_property": ["r²SCAN+U single point with band energies, 3 runs (39 atoms, 200 k-points, spin-polarised): from 5.5 min (bands at 92 k-points) to 13 min (bands at 246 k-points) on 16 vCPUs, summing to 26 min.", "BoltzTraP2, band interpolation and Boltzmann transport, 2 runs (39 atoms, 5 bands): 3 s (92 irreducible k-points) and 4 s (246 irreducible k-points) on 4 vCPUs (AMD EPYC).", "Together these used 7.0 vCPU-hours."]}}